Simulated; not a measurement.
{"formula": "Pb3BiV3O12", "space_group": "Cc", "property": "the band gap in LAK, TASK, mTASK or HLE17, semilocal stand-ins for a hybrid", "method": {"name": "a meta-GGA made for gaps, starting from the crystal as relaxed in r²SCAN", "program": "VASP 6.6.1", "settings": {"functional": "mTASK"}, "run_in": "mTASK", "in_general": "Each meta-GGA is self-consistent on the ground state's structure and magnetic order, without spin–orbit coupling. Against measured gaps, our mean signed errors for s–p semiconductors and for insulators over 4.5 eV were: TASK +0.1 and −0.5 eV, mTASK +0.4 and +0.5, LAK −0.2 and −2.4, HLE17 −0.3 and −1.7, and r²SCAN −0.6 and −2.5. All were low for oxides with empty d shells, and TASK averaged −0.7 in oxides and fluorides. VASP gives the levels, and our own scripts find the band edges. Any check in GPAW calls Libxc through a wrapper of our own for LAK and HLE17, and makes some of its PAW files afresh.", "caveats": ["With Tl, Pb or Bi, mTASK's gaps lay 1.0 eV over the measured ones on average in our six tests, partly for want of spin–orbit coupling.", "The real crystal is cubic, with Pb and Bi mixed on one site. This is an ordered model of it."]}, "notes": ["With Tl, Pb or Bi, mTASK's gaps lay 1.0 eV over the measured ones on average in our six tests, partly for want of spin–orbit coupling."], "values": {"band_gap_in_mTASK_in_eV": 3.42, "excess_of_the_least_direct_gap_over_the_band_gap_in_mTASK_in_eV": 0.08}, "structure": {"cell": {"a": 10.793, "b": 15.259, "c": 9.339, "beta": 125.29}, "sites": [["Pb", "4a", 0, -0.0011, 0], ["Pb", "4a", 0.0828, 0.4217, 0.3463], ["Pb", "4a", 0.0958, 0.2506, 0.6848], ["Bi", "4a", 0.3375, 0.1646, 0.3456], ["V", "4a", 0.2526, 0.3719, 0.0987], ["V", "4a", 0.3135, 0.0628, 0.9693], ["V", "4a", 0.4429, 0.3104, 0.7148], ["O", "4a", 0.0514, 0.1165, 0.1912], ["O", "4a", 0.068, 0.3469, 0.9228], ["O", "4a", 0.1491, 0.0799, 0.7709], ["O", "4a", 0.2529, 0.3288, 0.5703], ["O", "4a", 0.2594, 0.4041, 0.2769], ["O", "4a", 0.2826, 0.0776, 0.1304], ["O", "4a", 0.3141, 0.4564, 0.037], ["O", "4a", 0.3626, 0.2798, 0.1536], ["O", "4a", 0.3806, 0.0427, 0.4876], ["O", "4a", 0.4449, 0.1335, 0.9941], ["O", "4a", 0.4794, 0.2067, 0.6742], ["O", "4a", 0.4879, 0.3211, 0.9214]], "relaxed_in": "r²SCAN", "starting_structure": "a calculated one from the Materials Project"}, "notes_on_the_results": {"notes": ["Band gap in mTASK, by VASP, on the structure that r²SCAN gave: 3.42 eV, indirect, from the zone-boundary point k = (1, 0, −0.5) to the zone-boundary point k = (0, 1, 0). The least direct gap is 3.50 eV, at a point near k = (0.03, 1, −0.43). Here k is in the reciprocal axes of the conventional cell.", "Band gap in r²SCAN itself, by our DFT code in the ground state: 2.87 eV, indirect, from the zone-boundary point k = (1, 0, −0.5) to a point near k = (0, 0.5, 0)."]}, "run_times": {"this_calculation": ["VASP, mTASK ground state and band-edge search (38 atoms, 3×3×3 k-mesh): 2.8 h on 16 vCPUs (Intel Xeon)."]}}